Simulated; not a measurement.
{"formula": "Au2In3Ga9", "space_group": "Immm", "property": "electric field gradients and quadrupole couplings", "method": {"name": "r²SCAN", "program": "dft", "known_error": "These runs use's own PAW data, which differ from the ground state's."}, "notes": ["The gradients are for atoms at rest. Vzz is the tensor's principal value of largest size. A coupling is the size of eQVzz/h, for the isotope's tabulated quadrupole moment Q (Stone, IAEA, INDC(NDS)-0833, 2021). A site's number counts its element's sites in the structure's order.", "Spin–orbit coupling is left out, which can move the gradients at and beside Au and In. In our tests it moved some heavy elements' by next to nothing, and Bi's in Bi₂Se₃ by over half."], "structure": {"cell": {"a": 4.293, "b": 10.757, "c": 12.068}, "sites": [["Au", "4g", 0, 0.2752, 0], ["In", "2b", 0, 0.5, 0.5], ["In", "4j", 0.5, 0, 0.3254], ["Ga", "2c", 0.5, 0.5, 0], ["Ga", "8l", 0, 0.1203, 0.1706], ["Ga", "8l", 0, 0.2182, 0.3666]], "relaxed_in": "r²SCAN", "starting_structure": "a calculated one from the Alexandria database"}, "values": {"sites": {"Au": {"Vzz_1e21_V_per_m2": 14.0, "asymmetry": 0.15, "Vzz_axis": "along b", "isotope": "197Au", "quadrupole_coupling_size_MHz": 185, "highest_NQR_line_MHz": 93.0}, "In1": {"Vzz_1e21_V_per_m2": 4.83, "asymmetry": 0.03, "isotope": "115In", "quadrupole_coupling_size_MHz": 90.2, "highest_NQR_line_MHz": 15.0}, "In2": {"Vzz_1e21_V_per_m2": 4.56, "asymmetry": 0.3, "isotope": "115In", "quadrupole_coupling_size_MHz": 85.2, "highest_NQR_line_MHz": 14.1}, "Ga1": {"Vzz_1e21_V_per_m2": -4.37, "asymmetry": 0.65, "isotope": "69Ga", "quadrupole_coupling_size_MHz": 18.1, "highest_NQR_line_MHz": 9.67}, "Ga2": {"Vzz_1e21_V_per_m2": 4.71, "asymmetry": 0.2, "isotope": "69Ga", "quadrupole_coupling_size_MHz": 19.5, "highest_NQR_line_MHz": 9.79}, "Ga3": {"Vzz_1e21_V_per_m2": 4.64, "asymmetry": 0.17, "isotope": "69Ga", "quadrupole_coupling_size_MHz": 19.2, "highest_NQR_line_MHz": 9.64}}}, "ground_state": {"method": "r²SCAN", "program": "dft", "energy_above_hull_meV_per_atom": 120, "magnetic_order": "none"}, "notes_on_the_results": {"notes": ["By Löwdin's projections in the DFT code, Au's d orbitals hold 9.56 electrons, and dxy + dx²−y² − (dxz + dyz)/2 − dz² is −0.07, with z along the axis of Vzz. These counts move charge from anions to cations, so they compare only between sites with like neighbours, and to about 0.03 electron. A positive imbalance makes Vzz more positive, but uneven p orbitals, which aren't counted, often outweigh it.", "The gradient at Au is less sure than the known error says. Those of linear gold(I) were 11 to 38% too small, and those of square-planar gold(III) up to 1.9 mm/s off, most of all where the measured one is near zero.", "At In1, In2, Ga1, Ga2 and Ga3, a coarser mesh of k-points may change the gradient by up to a quarter, or by 0.04 × 10²¹ V/m² where it is small."]}, "run_times": {"this_property": ["r²SCAN single point with electric field gradients (14 atoms, 648 k-points): 1.8 min on 4 vCPUs (Intel Xeon).", "r²SCAN single point with electric field gradients on a coarser k-mesh as a check (14 atoms, 324 k-points): 55 s on 4 vCPUs (Intel Xeon).", "r²SCAN single point (14 atoms, 324 k-points): 21 s on 16 vCPUs (Intel Xeon).", "Together these used 17 vCPU-minutes."]}}